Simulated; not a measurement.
{"formula": "HgCdAt4", "space_group": "P-4m2", "property": "refractive index and optical absorption", "method": {"name": "r²SCAN with spin–orbit coupling, by independent particles, with the shift that would give HSE06's gap without the coupling, and without excitons, local fields or phonons", "program": "dft", "known_error": "In our tests it missed 15 measured gaps of compounds of Tl, Pb or Bi by 0.4 eV on average, mostly too low, and eight refractive indices were 4% too high."}, "notes": ["Each transition is smeared by 0.1 eV, which limits how well an onset is placed.", "The remaining notes are on the crystal's structure and ground state.", "Nearly all the compounds of At from which the hull is built are copies of like elements' compounds, so a missing competing phase is likelier than usual.", "Spin–orbit coupling, left out unless a result names it, is strong in At. In our r²SCAN tests it raised four astatides' formation energies by 0.2 eV per At atom, lowered KAtF₄'s by as much, and narrowed the astatides' gaps by up to 0.9 eV.", "The ground state's two gaps alone don't show whether spin–orbit coupling has inverted the bands.", "Without spin–orbit coupling, a narrow gap in r²SCAN+rVV10 of a compound of Sb, Te, Hg or Tl can be too wide as well as too narrow.", "With spin–orbit coupling a gap in r²SCAN+rVV10 is usually too narrow, unless the bands are inverted, so it needn't be nearer the real one than the gap without."], "caution": "Some of these results are doubtful; see the notes after them.", "values": {"refractive_index_at_long_wavelengths": 2.73, "electronic_permittivity": 7.48, "refractive_index_at_589_nm": 3.01, "refractive_index_at_589_nm_by_polarisation": {"across c": 2.98, "along c": 3.05}, "birefringence_at_long_wavelengths": 0.023, "birefringence_at_589_nm": 0.064, "abbe_number": null, "onset_of_direct_absorption_at_1_per_μm_eV": 0.81, "onset_above_band_gap_eV": 0.1, "onset_of_direct_absorption_at_10_per_μm_eV": 1.81, "direct_absorption_at_589_nm_per_μm": 15, "efficiency_of_an_ideal_solar_cell_0.5_μm_thick_by_direct_absorption_percent": 22.2}, "structure": {"cell": {"a": 4.492, "c": 12.872}, "sites": [["Hg", "1a", 0, 0, 0], ["Cd", "1c", 0.5, 0.5, 0.5], ["At", "2g", 0, 0.5, 0.1433], ["At", "2g", 0, 0.5, 0.6418]], "relaxed_in": "r²SCAN+rVV10", "starting_structure": "a guess, made by putting other elements into another crystal's structure, with its cell estimated from like compounds, by learned potentials and a fit to DFT's volumes"}, "ground_state": {"method": "r²SCAN+rVV10", "program": "dft", "energy_above_hull_meV_per_atom": 13, "magnetic_order": "none"}, "notes_on_the_results": {"notes": ["Every transition is moved up by 0.41 eV, which without the coupling would make the least direct gap 1.48 eV, as in HSE06. The coupling narrows r²SCAN's least direct gap by 0.76 eV, to 0.30 eV, which the shift makes 0.72 eV. It narrows r²SCAN's band gap by 0.76 eV, and the same change turns the 1.48 eV in HSE06 into 0.71 eV.", "Some polarisation reaches 1 per μm at 0.72 eV, and at 1.04 eV all of them do, a spread of 0.32 eV. By axis, it is first reached at 0.72 eV across c and 1.04 eV along c.", "Up to 8 eV, the mean ε₂, smoothed by 0.1 eV, has peaks of 5.6 at 2.3 eV, 5.2 at 5.3 eV, 5.9 at 6.3 eV and 5.0 at 7.5 eV.", "Light of 589 nm lies above the direct gap, so the index there is the real part of a complex one, which we haven't tested and which can change fast with the wavelength. The mean index doesn't rise from 656 nm to 486, where it is 2.92 and 2.52, so it has no Abbe number.", "Sunlight (AM1.5G) offers 59.9 mA/cm² above the band gap of 0.71 eV, of which a film 500 nm thick on a mirror, with no reflection at its front, absorbs 55.3. With only the radiative loss of a perfect absorber with that gap, a film's efficiency would be 22.2%. That is as uncertain as the absorption near the edge.", "Without the coupling, by the same functional and shift, absorption would reach 1 per μm at 1.55 eV, which is 0.07 eV above its band gap of 1.48 eV; the spread between polarisations would be 0.44 eV; at 589 nm the absorption would be 4.3 per μm and the index 2.80; a film's efficiency would be 29.0%.", "Local fields would lower the index and the absorption most for light polarised perpendicular to its layers. In our tests on four layered semiconductors, that index less the one within the layers was 0.2 to 0.6 too high, so a large birefringence may be half the real one, and a small one many times too small or of the wrong sign. The shift exceeds the unshifted direct gap with the coupling, so the strength of the absorption near the edge is uncertain.", "HSE06's own gap with the coupling is 0.56 eV, where this spectrum takes 0.71."]}, "run_times": {"this_property": ["r²SCAN single point, 2 runs (6 atoms): 13 s (32 k-points) and 43 s (144 k-points) on 4 vCPUs (Intel Xeon).", "r²SCAN single point with band energies, 2 runs (6 atoms, 32 k-points): 14 s (bands at 3 k-points) and 42 s (bands at 42 k-points) on 4 vCPUs (Intel Xeon).", "HSE06 single point with band energies (6 atoms, 72 k-points, bands at 2 k-points): 66 s on 16 vCPUs (Intel Xeon).", "r²SCAN+SOC single point with band energies (6 atoms, 32 k-points, with a search for the band edges over many further k-points): 65 s on 16 vCPUs (AMD EPYC).", "r²SCAN+SOC ground state and band symmetries (6 atoms, 72 k-points): 77 s on 16 vCPUs (Intel Xeon).", "r²SCAN+SOC single point with independent-particle optics (6 atoms, 243 k-points, 6,561-point k-mesh for the optics, 88 empty bands): 41 min on 32 vCPUs (Intel Xeon).", "r²SCAN single point with independent-particle optics (6 atoms, 243 k-points, 6,561-point k-mesh for the optics, 44 empty bands): 3.3 min on 16 vCPUs (AMD EPYC).", "r²SCAN single point with independent-particle optics (6 atoms, 100 k-points, 44 empty bands, k·p interpolation between the k-points): 5.5 min on 4 vCPUs (Intel Xeon).", "Together these used 24 vCPU-hours."]}}